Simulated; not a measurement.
{"formula": "LiAg3Ru2O6", "space_group": "C2/m", "property": "optical response and colour of a metal", "method": {"name": "r²SCAN", "program": "dft", "known_error": "In our tests on 21 metals, its reflectance near 633 nm missed the measured one by 4 percentage points in the median, but by 19 to 28 in copper, TiN and AuAl₂, and in an earlier test by 38 in VN."}, "notes": ["The spectrum is that of independent particles, without local fields or spin–orbit coupling. The free electrons' damping isn't calculated, but taken as 0.1 eV. The transitions between bands are smeared by 0.1 eV, and their lifetimes, which would smooth peaks and dips, are left out.", "A reflectance is a flat surface's at normal incidence, and the colour is that of its mirror reflection in daylight. They and ε are means over polarisations. The film is free-standing and has that mean ε, and the sunlight is AM1.5G. The sphere is far smaller than the wavelength, and a value for a range is a mean over photon energy.", "r²SCAN puts the filled d bands of Ag too high, so any transitions from them begin too low, in a true metal by some tenths of an eV. These are the figures of the magnetic order that is given, and can change much with that order. The plasma energy and colour can be far off if the moments are false.", "The remaining notes are on the crystal's structure and ground state.", "Without a U, r²SCAN can turn an insulating oxide or halide with moments into a metal.", "r²SCAN can give a metal moments that are too large, or that the real one lacks, and can choose the wrong order."], "caution": "The crystal's structure or ground state is in some doubt; see the notes after the results.", "structure": {"cell": {"a": 5.174, "b": 8.957, "c": 6.569, "beta": 105.13}, "sites": [["Li", "2a", 0, 0, 0], ["Ag", "2d", 0, 0.5, 0.5], ["Ag", "4h", 0, 0.1682, 0.5], ["Ru", "4g", 0, 0.3331, 0], ["O", "4i", 0.4059, 0, 0.1684], ["O", "8j", 0.1187, 0.1742, 0.8318]], "relaxed_in": "r²SCAN", "starting_structure": "a measured one from the Crystallography Open Database"}, "values": {"unscreened_plasma_energy_of_free_electrons_eV": null, "polarisation_of_plasmon_and_onset": "none, as they are those of the mean ε", "lowest_plasmon_eV": null, "interband_onset_eV": null, "reflectance_percent": {"450 nm": 34, "550 nm": 33, "633 nm": 33, "650 nm": 32}, "permittivity_at_633_nm": {"ε1": 13, "ε2": 4.3}, "interband_ε2": {"0.5 eV": 12, "0.75 eV": 7.5, "1 eV": 7.5, "1.25 eV": 3.6, "1.5 eV": 0.7, "2 eV": 5.2, "3 eV": 8.0, "5 eV": 6.0}, "colour_CIELAB": {"L*": 64, "a*": 1, "b*": -1, "C*": 2}, "sunlight_absorbed_by_an_opaque_piece_percent": 71, "daylight_through_a_10_nm_film_percent": 48, "width_of_hyperbolic_range_eV": 0.0, "absorption_of_a_small_sphere_in_water_um2_per_um3": {"400 to 700 nm": 9.1, "700 to 1350 nm": 3.7}, "mean_interband_ε2_from_800_to_2500_nm": 5.9}, "ground_state": {"method": "r²SCAN", "program": "dft", "energy_above_hull_meV_per_atom": 0, "magnetic_order": "ferromagnetic", "kind_of_order_is_decided_in_this_method": false}, "notes_on_the_results": {"notes": ["In this method it is a semimetal, whose few free carriers depend on how the Fermi level is smeared. Their plasma energy comes out about 0.9 eV (1.2 perpendicular to the ab plane, 0.7 along b and 0.7 along a), which is too rough to count as a value, and the plasmon gets none either.", "Up to 8 eV, the mean ε₂ of the transitions between bands has local peaks of 8.7 at 2.8 eV and 8.9 at 4.5 eV. It is already over 1 at 0.3 eV, the lowest energy that is looked at, so no onset is given. But it falls under 1 higher up. Counting only energies below 5 eV, it stays there longest from 1.45 eV, and that stretch ends at 1.72 eV.", "At 633 nm, depending on the polarisation, the reflectance runs from 30 to 38%, a contrast of 8 points.", "Between 0.5 and 5 eV, a small sphere of it in water absorbs with its most prominent peak at 1.19 eV, where its cross-section for each volume is 7.6 μm² per μm³ and ε is 2.4 + 5.0i for the polarisation that absorbs most. By 5 eV that cross-section has risen further, to 54. The sphere's plasmon needs ε₁ near −3.5 and a small ε₂.", "From 6.22 eV to 6.53 eV, ε₁ is negative for one polarisation and positive for another, and that is the widest of several such stretches. But to count as hyperbolic it has to be larger in size than ε₂ in both, and no such range is 0.05 eV wide. Within that stretch it comes nearest at 6.39 eV, where ε is −0.48 + 5.5i along b and 0.57 + 6.8i along c.", "The remaining notes are on the crystal's structure and ground state.", "The magnetic order is undecided, since the lowest states are too close to rank with confidence.", "The ground state leaves out spin–orbit coupling, which is strong on Ru, and can change or remove the moments, and with them the order and any gap."]}, "run_times": {"this_property": ["r²SCAN single point with independent-particle optics (12 atoms, 720 k-points, 58 empty bands, spin-polarised): 46 min on 16 vCPUs (AMD EPYC)."]}}